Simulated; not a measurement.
{"material": "amorphous Ga₂₄Sb₁₈Se₃₃Te₂₅", "nominal_atomic_percent": {"Ga": 24.0, "Sb": 18.0, "Se": 33.0, "Te": 25.0}, "how_its_cells_were_made": "A learned potential (a NEP) cooled 6 melts of about 100 atoms (starting temperature 1200 K) at 0.7 K/ps, under 0.3 GPa, and another, PET-MAD, annealed them. VASP, in r²SCAN+rVV10 without spin, then relaxed each glass's atoms and volume at 0 K. The melts were cooled under a load, which was chosen to bring six trial glasses near their measured densities. So fast a quench leaves more disorder than a real glass has, and the composition may really crystallise or unmix.", "cell": "Number 4 of 6. One cell's values scatter about the glass's.", "atoms_in_the_cell": {"Ga": 24, "Sb": 18, "Se": 33, "Te": 25}, "structure": {"method": "A learned potential's quench, last relaxed in r²SCAN+rVV10 by our DFT code.", "cubic_cell_side_angstrom": 14.621, "positions_angstrom": {"Ga": [[0.72, 13.05, 10.43], [9.83, 4.89, 13.29], [5.06, 14.51, 13.31], [11.97, 7.53, 0.74], [3.97, 1.07, 10.23], [13.41, 4.99, 12.01], [10.76, 11.26, 14.2], [12.02, 1.58, 5.32], [11.97, 8.14, 4.53], [3.2, 14.02, 7.63], [3.88, 9.24, 1.95], [4.35, 5.0, 2.18], [6.83, 11.19, 13.81], [7.32, 2.52, 1.15], [12.77, 2.71, 14.38], [1.16, 1.85, 12.2], [12.14, 14.14, 11.98], [8.72, 1.02, 4.2], [4.54, 12.39, 4.17], [5.77, 3.58, 4.89], [9.73, 2.37, 7.73], [9.56, 13.82, 7.53], [8.55, 8.1, 13.06], [6.11, 0.47, 6.82]], "Sb": [[3.36, 1.36, 1.62], [9.16, 7.59, 7.28], [14.56, 4.2, 2.98], [4.13, 8.91, 11.12], [11.81, 12.39, 5.29], [1.53, 7.15, 14.45], [8.33, 10.0, 5.96], [9.06, 12.73, 11.27], [0.3, 9.52, 10.26], [4.38, 5.41, 8.2], [5.61, 5.01, 12.6], [11.72, 7.98, 8.49], [0.19, 14.24, 3.31], [4.61, 9.02, 6.2], [11.9, 3.4, 2.15], [14.5, 13.06, 0.6], [12.02, 5.19, 7.89], [1.03, 11.51, 6.45]], "Se": [[1.16, 14.1, 6.5], [7.63, 9.94, 11.88], [13.3, 8.52, 6.5], [14.13, 0.48, 10.84], [3.1, 13.35, 9.97], [6.31, 1.19, 4.55], [4.2, 1.61, 7.77], [3.24, 10.29, 4.16], [7.91, 0.79, 8.41], [2.97, 13.52, 2.7], [14.17, 11.42, 4.33], [0.45, 11.35, 12.1], [12.0, 14.46, 3.58], [6.0, 0.89, 11.4], [11.46, 11.7, 11.84], [5.9, 0.53, 0.93], [9.25, 1.33, 1.92], [2.51, 2.88, 10.6], [10.19, 0.48, 11.07], [9.73, 6.62, 11.68], [6.52, 4.51, 6.94], [3.15, 7.03, 2.52], [2.62, 9.77, 9.15], [11.54, 3.45, 12.36], [10.0, 9.01, 0.25], [9.85, 2.82, 5.33], [0.45, 1.88, 1.79], [13.4, 7.66, 2.65], [4.75, 12.16, 13.3], [9.88, 4.26, 9.1], [9.04, 13.48, 5.21], [0.24, 3.67, 13.54], [5.09, 12.81, 6.61]], "Te": [[6.52, 6.99, 14.36], [12.69, 11.03, 1.24], [13.84, 11.67, 8.65], [8.73, 12.88, 14.44], [14.25, 4.87, 9.61], [2.39, 0.1, 13.67], [2.97, 6.76, 6.18], [12.29, 0.09, 14.51], [14.17, 3.03, 5.48], [2.63, 6.63, 11.81], [13.4, 7.45, 13.13], [11.81, 0.63, 7.79], [5.92, 7.5, 9.41], [6.91, 4.67, 2.73], [6.86, 11.99, 3.14], [9.76, 11.51, 8.57], [10.14, 6.38, 4.97], [6.67, 7.93, 4.74], [2.27, 9.86, 0.01], [3.75, 3.98, 14.47], [6.46, 9.78, 1.5], [3.29, 3.45, 4.09], [10.4, 10.31, 3.89], [7.83, 3.18, 13.27], [10.3, 5.54, 1.21]]}}, "density": {"method": "The volume that VASP's r²SCAN+rVV10 gave after the learned potential's quench.", "known_error": "It was about 4% under the measured density in 32 chalcogenide glasses and films.", "g_per_cm3": 5.13}, "thermal_conductivity": {"method": "Calculated by the harmonic theory of Allen and Feldman, in r²SCAN+rVV10 without spin, by our plane-wave PAW DFT code. That relaxed the cell's atoms again at its volume, to 0.003 eV/Å, and found its force constants by perturbation theory, at 420 eV and Γ. They were interpolated to 4×4×4 wavevectors, with the long-ranged forces of the Born charges. A mode's diffusivity sums its couplings to the others by the heat flux, and we gave that sum's delta function a Gaussian's standard deviation of 0.37 meV, which is four spacings of the lower half of the modes. The modes have Bose–Einstein statistics, and the structure is frozen at every temperature. Anharmonicity, the long free paths of sound waves, any electrons' heat and a film's interfaces are left out.", "known_error": "It usually reads low, and it failed its check on changes. For about 35 chalcogenide glasses and films at room temperature, it gave a median of about 0.75 of the measured value, and 0.6 to 1.15 for eight in ten. Most bulk selenides read about 0.7, as did Ge₂Sb₂Te₅, the best-measured film, while one laboratory's films and two Te-rich glasses mostly read high. It followed the changes among bulk Ge–Ga–Se glasses, but among like tellurides it did worse than assuming none. Other temperatures are unchecked, and many such glasses soften or crystallise below 600 K.", "at_300_k_w_per_m_k": 0.153, "along_x_y_and_z_at_300_k_w_per_m_k": [0.148, 0.16, 0.151], "by_temperature_w_per_m_k": {"100 K": 0.138, "150 K": 0.146, "200 K": 0.15, "250 K": 0.152, "300 K": 0.153, "400 K": 0.154, "500 K": 0.154, "600 K": 0.155}}, "dielectric_response": {"method": "Perturbation theory in r²SCAN+rVV10 by our DFT code, on one shifted k-point, with the ions' part from the harmonic modes at Γ. One soft mode can dominate that part in a cell.", "known_error": "These weren't checked against measurements, and defect levels in a quenched cell's gap can inflate them. In 99 chalcogenide cells the electronic constant was a median 6% above that of a method in VASP, and the static one 9%.", "electronic_dielectric_constant": 9.63, "static_dielectric_constant": 17.7, "mean_born_charges_e": {"Ga": 2.53, "Sb": 2.31, "Se": -2.04, "Te": -1.4}}, "run_times": ["r²SCAN+rVV10 relaxation, perturbation theory with a field and Allen–Feldman sums in our DFT code (100 atoms): 3,803 s on 16 vCPUs (AMD EPYC)."]}